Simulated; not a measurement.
{"formula": "RbK2Tl3I6", "space_group": "C2/m", "property": "orbital make-up of the electronic states", "method": {"name": "r²SCAN+rVV10, with Löwdin's projections of the states", "program": "our DFT code", "known_error": "In our tests on 61 crystals, our DFT code and VASP agreed within 0.05 eV on a centre and 1 point on a share nine times in ten, but another choice of orbitals often changes a share by 10 to 60% of itself, and typically moves a centre by 0.1 eV, or by 0.3 for an early metal's d and 0.7 for a metal's p."}, "notes": ["Our DFT code projects the states on free atoms' orbitals, made orthogonal by Löwdin's method, and our own script averages over energy, so counts and shares are approximate.", "A shell's centre is the mean energy of the middle 80% of its filled states, over all its element's atoms, and its marks are the means around their 10% and 90% points. Its count includes its share of the bonds, so a formally empty shell has one too.", "Energies are from the valence-band top, and states are counted down to −17 eV. A shell may have gaps between its marks, so its centre is a mean and needn't be a level. Weight in a distant band can pull a mark far out, and the centre too.", "The shares of the highest filled and the lowest empty state are means over any states that are degenerate with them. Those within 0.3 eV can differ, since a flatter band nearby can outweigh that state.", "The rest of the states lies in shells that aren't named, such as most elements' outer s, or in no orbital, as between the atoms. Most metals' empty p shells aren't projected on, so their neighbours' counts and shares take in part of that weight.", "These states are calculated without spin–orbit coupling, which would split I 5p, Rb 4p and Tl 6p.", "The remaining notes are on the crystal's structure and ground state.", "Without spin–orbit coupling, the gap in r²SCAN+rVV10 of a halide of Tl or Pb is typically about 10% too narrow.", "With spin–orbit coupling a gap in r²SCAN+rVV10 is usually too narrow, so it needn't be nearer the real one than the gap without."], "structure": {"cell": {"a": 21.715, "b": 4.965, "c": 9.985, "beta": 103.53}, "sites": [["Rb", "2a", 0, 0, 0], ["K", "4i", 0.3321, 0, 0.6644], ["Tl", "2c", 0, 0, 0.5], ["Tl", "4i", 0.3346, 0, 0.1674], ["I", "4i", 0.1667, 0, 0.5841], ["I", "4i", 0.1707, 0, 0.0873], ["I", "4i", 0.4978, 0, 0.7414]], "relaxed_in": "r²SCAN+rVV10", "starting_structure": "a calculated one from the Alexandria database"}, "values": {"filled_shells": {"Rb 4p": {"electrons_per_atom": 6.0, "centre_eV": -9.93, "lower_mark_eV": -10.1, "upper_mark_eV": -9.8}, "K 3p": {"electrons_per_atom": 6.0, "centre_eV": -12.87, "lower_mark_eV": -12.9, "upper_mark_eV": -12.8}, "Tl 6s": {"electrons_per_atom": 2.0, "centre_eV": -3.72, "lower_mark_eV": -4.4, "upper_mark_eV": -0.2}, "Tl 6p": {"electrons_per_atom": 0.9, "centre_eV": null, "lower_mark_eV": null, "upper_mark_eV": -1.1}, "I 5p": {"electrons_per_atom": 5.5, "centre_eV": -1.15, "lower_mark_eV": -2.2, "upper_mark_eV": -0.4}}, "shares_within_0.3_eV_of_the_valence_band_top_percent": {"I 5p": 76, "Tl 6s": 22, "the rest": 2}, "shares_within_0.3_eV_of_the_conduction_band_bottom_percent": {"Tl 6p": 70, "I 5p": 3, "the rest": 27}, "shares_of_the_highest_filled_state_percent": {"I 5p": 77, "Tl 6s": 22, "the rest": 1}, "shares_of_the_lowest_empty_state_percent": {"Tl 6p": 65, "the rest": 35}}, "ground_state": {"method": "r²SCAN+rVV10", "program": "our DFT code", "energy_above_hull_meV_per_atom": 17, "magnetic_order": "none"}, "notes_on_the_results": {"notes": ["Part of Tl 6p lies far down, among the s bands, which pull its lower mark down to −11.4 eV, and can pull its centre too, which comes out at −2.91 eV, so neither is given as a value.", "The highest energy at which Rb 4p holds most of the states is −9.74 eV, and the next band begins 5.25 eV above that. The highest energy at which K 3p holds most of the states is −12.79 eV, and the next band begins 1.20 eV above that."]}, "run_times": {"this_property": ["Our DFT code, r²SCAN+rVV10 single point with density of states (12 atoms, 75 k-points, 864-point k-mesh for the density of states): 58 s on 16 vCPUs (AMD EPYC)."]}}